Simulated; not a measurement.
{"formula": "Tl2TiI2Cl4", "space_group": "I4/mmm", "property": "relaxed structure and formation energy", "method": {"name": "r²SCAN+rVV10", "program": "our DFT code"}, "notes": ["A learned potential took the relaxation's first steps, and DFT finished it. No distortion of lower symmetry was looked for, except any that an order of spins or orbitals brings, so the crystal may be unstable against one.", "The values with spin–orbit coupling rest on a further run, with no atom moved. All the others leave it out. In our tests on six compounds, our DFT code and VASP differed by 0.01 eV per atom on average in the coupling's effect on the formation energy.", "The hull is built from a list of measured and predicted phases of these elements, in the same method. Most of those were relaxed by a learned potential and then loosely by DFT, which in a few left the potential's cell as it was.", "In our tests the cohesive energies of 22 transition metals missed by 0.4 eV per atom on average, and a compound carries its elements' errors in proportion.", "Without spin–orbit coupling, which lowers free atoms of Tl, Pb, Bi and Po, the cohesive energy is too high.", "Our list of phases has no other structure of this formula, so none was compared.", "The gap of a halide in r²SCAN+rVV10 is typically 25 to 35% too narrow, by our tests."], "values": {"formation_energy_eV_per_atom": -1.371, "energy_above_hull_meV_per_atom": 15, "cohesive_energy_eV_per_atom": 3.35, "band_gap_eV": 1.22, "gap_is_direct": false, "least_direct_gap_eV": 1.35, "density_g_per_cm3": 5.28, "volume_Å3_per_atom": 29.76, "magnetic_order": "none", "formation_energy_with_spin_orbit_eV_per_atom": -1.328, "band_gap_with_spin_orbit_eV": 1.19, "least_direct_gap_with_spin_orbit_eV": 1.32, "dimensions_of_bonding": 3, "is_polar": false, "nearest_neighbours_Å": {"Ti–Cl": 2.32, "Ti–I": 2.79, "Tl–I": 3.53}, "neighbours": {"Tl": "4 I at 3.53 Å [TlI₄ square]", "Ti": "4 Cl at 2.32 Å and 2 I at 2.79 Å [TiCl₄I₂ octahedron]", "I": "1 Ti at 2.79 Å and 4 Tl at 3.53 Å", "Cl": "1 Ti at 2.32 Å"}, "shortest_distances_of_other_pairs_Å": {"Tl–Cl": 3.67}, "lowest_mixture_of_other_formulas": [{"formula": "Tl2TiCl6", "space_group": "Fm-3m", "share_of_atoms": 0.667, "formation_energy_eV_per_atom": -1.675, "structure_is_from": "our own calculations"}, {"formula": "Tl2TiI6", "space_group": "P2_1/c", "share_of_atoms": 0.333, "formation_energy_eV_per_atom": -0.81, "structure_is_from": "Alexandria"}], "energy_above_that_mixture_meV_per_atom": 15}, "structure": {"cell": {"a": 7.063, "c": 10.739}, "sites": [["Tl", "4d", 0, 0.5, 0.25], ["Ti", "2a", 0, 0, 0], ["I", "4e", 0, 0, 0.2598], ["Cl", "8h", 0.2322, 0.2322, 0]], "relaxed_in": "r²SCAN+rVV10", "before_relaxation": {"source": "a calculated one from the Alexandria database", "space_group": "I4/mmm", "cell": {"a": 7.239, "c": 11.212}, "sites": [["Tl", "4d", 0, 0.5, 0.25], ["Ti", "2a", 0, 0, 0], ["I", "4e", 0, 0, 0.2529], ["Cl", "8h", 0.2272, 0.2272, 0]]}}, "notes_on_the_results": {"notes": ["Through its 4 I, Tl shares edges with 4 Tl, and corners with 4 Tl (Tl–I–Tl 177°) and 4 Ti. Through its 2 I and 4 Cl, Ti shares corners with 8 Tl.", "The formation energy is relative to hcp Tl, ω-Ti (lower in r²SCAN+rVV10 than its usual form), solid I₂ and Cl₂ molecules.", "No moments survive from a start with parallel spins.", "The band gap is indirect, from the zone-boundary point k = (0.5, 0.5, 0) to Γ. The least direct gap lies at the zone-boundary point k = (0.5, 0.5, 0). Here k is in the reciprocal axes of the conventional cell."], "on_the_method": {"known_error": "On compounds with a large volume per atom in our tests, it missed measured formation enthalpies by 0.06 eV per atom and volumes by 1.7% on average. Its competing phases and elements may have used any of our builds. Put on one zero, their energies agreed within 0.13 meV per atom in nine of ten, but about one magnetic run in fifty ended in another state."}}, "run_times": {"relaxation_and_ground_state": ["The learned potential PET-MAD, first guess at the structure, which DFT may not use (9 atoms): 13 s on 4 vCPUs (AMD EPYC).", "Our DFT code, r²SCAN+rVV10 single point, 2 runs (9 atoms): 4 s (3×3×3 k-mesh) and 12 s (75 k-points, spin-polarised) on 4 vCPUs (AMD EPYC).", "Our DFT code, r²SCAN+rVV10 relaxation (9 atoms, 75 k-points, 7 steps): 12 s on 4 vCPUs (AMD EPYC).", "Our DFT code, r²SCAN+rVV10 relaxation (9 atoms, 144 k-points, 2 steps): 8 s on 16 vCPUs (Intel Xeon).", "Our DFT code, r²SCAN+rVV10 single point with band energies, 2 runs (9 atoms, 75 k-points): 5 s (bands at 17 k-points) and 7 s (bands at 42 k-points) on 4 vCPUs (AMD EPYC).", "Our DFT code, r²SCAN+rVV10+SOC single point with band energies (9 atoms, 3×3×3 k-mesh, bands at 10 k-points): 4 s on 16 vCPUs (AMD EPYC).", "Together these used 6.7 vCPU-minutes."]}}